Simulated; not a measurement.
{"formula": "C7H3KN2O6", "space_group": "C2/c", "property": "refractive index and optical absorption", "method": {"name": "r²SCAN+rVV10 by independent particles, moved to HSE06's gap, without excitons, local fields, phonons or spin–orbit coupling", "program": "dft", "known_error": "In our tests on 54 crystals with direct gaps over 1.2 eV, it missed the refractive index measured below the gap by 3% on average, while Abbe numbers were about a quarter too high, and absorption near the edge was often only half the measured."}, "notes": ["Local fields, which are strong in a molecule or a molecular ion, would lower the index most along its bonds, and can halve the birefringence, though they hardly changed a carbonate's.", "The onsets share the error of HSE06's gap. In our tests on 150 semiconductors to which it gave 1 to 4 eV, HSE06 missed the measured gap by 0.3 eV on average, and was up to about 1 eV too narrow in ionic ones.", "Coordinates of k are in the reciprocal axes of the conventional cell.", "The remaining notes are on the crystal's structure and ground state.", "The gap in r²SCAN+rVV10 is typically 20 to 30% too narrow, by our tests."], "caution": "The crystal's structure or ground state is in some doubt; see the notes after the results.", "values": {"refractive_index_at_long_wavelengths": 1.77, "electronic_permittivity": 3.12, "refractive_index_at_589_nm": 1.82, "refractive_index_at_589_nm_by_polarisation": {"at 24° from a": 1.46, "along b": 1.96, "at 21° from c": 1.98}, "birefringence_at_long_wavelengths": 0.461, "birefringence_at_589_nm": 0.52, "abbe_number": 19, "onset_of_direct_absorption_at_1_per_μm_eV": 3.68, "onset_above_band_gap_eV": 0.37, "onset_of_direct_absorption_at_10_per_μm_eV": 4.63, "direct_absorption_at_589_nm_per_μm": 0, "efficiency_of_an_ideal_solar_cell_0.5_μm_thick_by_direct_absorption_percent": 0.8}, "structure": {"cell": {"a": 9.814, "b": 17.765, "c": 7.04, "beta": 135.28}, "sites": [["K", "4e", 0, 0.0441, 0.25], ["C", "4e", 0, 0.6258, 0.25], ["C", "4e", 0, 0.7844, 0.25], ["C", "4e", 0, 0.8698, 0.25], ["C", "8f", 0.0584, 0.2549, 0.969], ["C", "8f", 0.061, 0.333, 0.9666], ["O", "8f", 0.0264, 0.0984, 0.9332], ["O", "8f", 0.1292, 0.4427, 0.1962], ["O", "8f", 0.2082, 0.3371, 0.4066], ["N", "8f", 0.137, 0.3739, 0.2058], ["H", "4e", 0, 0.5649, 0.25], ["H", "8f", 0.1038, 0.2246, 0.1397]], "relaxed_in": "r²SCAN+rVV10", "starting_structure": "a measured one from the Crystallography Open Database"}, "ground_state": {"method": "r²SCAN+rVV10", "program": "dft", "energy_above_hull_meV_per_atom": 507, "magnetic_order": "none"}, "notes_on_the_results": {"notes": ["Every transition is moved up by 1.33 eV, which makes the least direct gap 3.32 eV, as in HSE06. That is also its band gap.", "The transition across r²SCAN+rVV10's least direct gap, at the zone-boundary point k = (0, 1, 0), is forbidden or nearly so: its Kane energy 2|p|²/m is under 0.01 eV. The first transition at that point whose mean Kane energy is 1 eV or more lies 1.46 eV higher.", "Direct absorption that is under 1 per μm, but can still matter in a thick piece, begins at the least direct gap of 3.32 eV.", "Some polarisation reaches 1 per μm at 3.48 eV, and at 4.03 eV all of them do, a spread of 0.55 eV. The first polarisation lies at 12° from c and the last nearly perpendicular to the bc plane, 80° apart. In between, the strongest absorption falls back to 0.44 per μm, at 3.64 eV.", "Up to 10 eV, the mean ε₂, smoothed, has 7 peaks, of which the lowest in energy and the most prominent are 3.4 at 4.8 eV, 3.6 at 5.9 eV, 4.2 at 6.5 eV and 1.7 at 9.0 eV.", "The remaining notes are on the crystal's structure and ground state.", "Its volume ends 7% smaller than in the measured structure from which it began."]}, "run_times": {"this_property": ["HSE06 single point with band energies (38 atoms, 24 k-points, bands at 2 k-points): 38 s on 16 vCPUs (AMD EPYC).", "r²SCAN+rVV10 single point with independent-particle optics, 2 runs (38 atoms, 36 k-points): 24 s (1 k-point for the optics, 51 empty bands) and 6.1 min (100 empty bands) on 16 vCPUs (AMD EPYC).", "Together these used 1.9 vCPU-hours."]}}